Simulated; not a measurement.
{"material": "amorphous SiO₂/largely crystalline HfO₂ with an oxide layer of Y", "family": "dipole layers between amorphous silica and largely crystalline hafnia", "design": {"dopant": "Y", "codopant": null, "share": 50}, "added_cations_1e14_per_cm2": {"Y": 7.26}, "method": "Learned potentials made this structure. NEP89 quenched the two films, and PET-MAD relaxed them, and then, with every mass set to 25 u, melted the middle of the stack at 5000 K, held it at 3200 K for 4.5 ps, cooled it to 1400 K in 9 ps and then to 100 K, and relaxed it. r²SCAN at 500 eV (PAW, Γ point, dipole correction) then relaxed it for up to 12 steps, towards 0.12 eV/Å. Atoms tagged 0 stayed where the potentials put them, and those tagged 2 moved as one body. The undoped stacks' and crystalline oxides' values were calculated beforehand in the DFT code, with the same PAW files. A threshold shift is the vacuum step of a blank, which is the same stack with a layer of HfO₂, less this stack's.", "check_against_measurements": "This method missed its check: for six elements, differences between mean shifts were 0.32 V off, where 0.25 was allowed and predicting no change gives 0.44. That supports a large change's direction, and not its size. The other quantities are unchecked. Measured with Y alone, in other stacks: −0.14 V for 0.1 nm of its oxide, and −0.22 V for 0.7 nm (Zheng et al., IEEE Transactions on Electron Devices, 2022).", "limits": "There is no silicon channel, gate metal or fixed charge, and the layer was put at the interface by hand. The potentials have no explicit long-range electrostatics. PET-MAD's energies favour large dipoles more than r²SCAN's do, so it probably exaggerates differences between layers. The slab's free faces can set its gap. The melt's height is fixed by an assumed volume for each oxide, which the added thickness mostly repeats.", "note": "This is one small glass. Its step scatters from glass to glass by 0.6 to 1.2 V, depending on the layer, so only the mean of many is a prediction. A state's shares are as the DFT code divides it among the atoms, and another division would give other shares.", "zero_of_the_shifts": "The blank only adds HfO₂ to HfO₂, which should shift nothing, yet its vacuum step lies 0.26 ± 0.05 V from that of the stack with no layer, for an unknown cause. So the zero of these shifts is unsure by about that much, and those from the blank were mostly more negative than the measured ones.", "threshold_shift_of_all_cells_V": {"mean": -0.468, "standard_error": 0.07, "cells": 128, "mean_from_the_stack_with_no_layer": -0.203}, "r2SCAN": {"vacuum_step_hafnia_less_silica_eV": -0.519, "slab_gap_eV": 3.979, "highest_filled_state_shares": {"O": 0.95, "Si": 0.01, "Hf": 0.02, "Y": 0.01}, "lowest_empty_state_shares": {"O": 0.7, "Si": 0.2, "Hf": 0.02, "Y": 0.09}, "threshold_shift_V": -0.943, "largest_force_left_eV_per_angstrom": 0.114, "dopants": {"Y": {"effective_coordination_number": 5.24, "oxygen_bond_angstrom": 2.256, "share_of_its_oxygens_on_Si": 0.24, "share_of_its_oxygens_on_Hf": 0.83}}, "Si_O_Si_bridges": 44, "oxygens_on_one_Si": 9, "O_O_bonds": 0}, "structure_from_the_learned_potentials": {"cell_angstrom": [10.5, 10.5, 29.0], "elements": "O Si O O O O O O O O O O O Si Si Si O O Si Si O O O O Si Si O Si Si O Si O Si O O O O Si O Si Si O O O Si O O O O O Si O O O O O O O Si O Si O Si O O Si Si Si Si O O O Hf O O Hf Hf O O O O O O O O O O O O Hf O O O Hf O Hf O O O O O O Hf O Hf O O Hf Hf Hf O O Hf O O O Hf Hf O O O O Hf O Hf Hf O Hf O Hf O Hf O O Hf Hf O O O Hf O O O Hf Y O Y O O O Y O Y O Y O O O O Y Y Y O O", "tags": "01100111000100001100110111110001100100111000001010010110000111100011001111121122222111212221111211212221112211212222112211212122112221122211121211111111111111111111", "positions_angstrom": [[9.02, 7.674, 6.024], [4.824, 7.186, 11.384], [5.461, 8.702, 11.686], [6.569, 7.898, 8.634], [5.704, 0.952, 7.675], [10.018, 9.956, 11.286], [4.93, 6.21, 12.692], [2.47, 1.384, 10.097], [7.184, 9.766, 6.086], [5.627, 4.313, 5.458], [6.888, 3.154, 7.342], [9.155, 1.859, 11.416], [9.786, 10.264, 5.983], [10.114, 6.482, 6.362], [3.222, 9.884, 6.304], [6.782, 3.162, 5.714], [9.793, 7.818, 12.82], [2.038, 4.805, 13.731], [4.653, 4.762, 6.723], [9.652, 3.538, 5.998], [5.636, 6.262, 10.326], [0.694, 7.449, 10.669], [3.261, 10.345, 7.856], [5.788, 2.682, 9.724], [5.741, 4.858, 13.246], [2.075, 7.82, 9.776], [3.308, 7.387, 10.785], [9.906, 8.34, 11.297], [9.175, 4.836, 8.62], [6.327, 1.685, 5.224], [5.993, 0.391, 6.152], [6.897, 10.078, 9.929], [9.101, 0.436, 12.246], [0.166, 2.249, 5.857], [3.303, 5.57, 6.299], [0.05, 0.576, 15.91], [5.41, 5.811, 7.689], [2.508, 6.942, 6.716], [1.942, 9.416, 9.671], [5.258, 2.594, 11.237], [7.717, 8.828, 9.289], [2.224, 7.022, 8.308], [3.272, 8.268, 6.223], [9.987, 6.098, 7.954], [8.67, 9.215, 6.514], [1.891, 0.118, 5.682], [8.565, 8.002, 10.416], [4.352, 3.371, 7.56], [5.391, 1.003, 11.704], [10.084, 5.055, 5.552], [0.534, 0.724, 6.386], [9.548, 4.266, 10.08], [1.067, 7.062, 6.004], [2.133, 1.791, 12.966], [7.438, 4.108, 16.389], [8.748, 9.251, 8.136], [8.274, 3.358, 5.142], [9.363, 3.619, 7.581], [5.638, 2.512, 8.148], [3.732, 3.095, 11.389], [6.278, 10.122, 11.428], [9.598, 4.106, 12.705], [9.891, 3.299, 11.336], [4.597, 10.316, 5.584], [0.81, 0.624, 8.015], [6.348, 6.304, 8.889], [2.307, 2.315, 11.443], [8.905, 0.799, 15.287], [2.168, 0.381, 8.905], [7.698, 5.417, 8.884], [7.882, 9.944, 15.335], [1.016, 3.237, 11.149], [8.656, 4.063, 14.787], [8.974, 8.985, 18.152], [7.326, 8.875, 20.216], [2.074, 0.806, 23.425], [0.355, 7.843, 18.206], [0.344, 4.105, 20.245], [3.823, 7.205, 23.857], [3.823, 10.012, 23.797], [7.322, 10.014, 23.805], [7.325, 1.955, 23.856], [3.824, 4.763, 23.803], [3.925, 8.908, 20.135], [7.215, 3.585, 20.071], [1.823, 6.474, 18.536], [9.064, 4.809, 21.849], [3.282, 2.602, 15.785], [9.073, 7.53, 22.041], [9.073, 0.808, 23.427], [5.572, 10.057, 21.844], [7.274, 7.366, 16.388], [3.844, 6.122, 19.911], [5.622, 10.257, 19.754], [0.287, 8.854, 20.086], [2.074, 6.057, 23.43], [9.078, 3.492, 18.312], [5.356, 3.864, 18.001], [9.063, 10.058, 21.843], [4.152, 1.033, 19.372], [7.322, 4.765, 23.811], [5.573, 4.809, 21.848], [5.575, 0.808, 23.429], [8.546, 1.45, 16.879], [5.552, 4.975, 19.747], [5.673, 6.433, 18.277], [3.824, 1.953, 23.855], [0.324, 3.394, 22.329], [7.26, 2.593, 17.918], [2.199, 4.816, 19.697], [2.071, 4.805, 21.847], [2.214, 1.019, 17.604], [3.826, 8.643, 22.326], [2.074, 2.278, 22.038], [5.574, 7.53, 22.044], [2.071, 10.054, 21.842], [1.823, 3.104, 14.518], [8.971, 4.82, 19.737], [0.322, 10.012, 23.795], [0.325, 7.205, 23.855], [7.307, 0.897, 19.334], [4.28, 7.482, 16.422], [0.324, 8.642, 22.325], [7.343, 6.11, 20.01], [7.324, 3.398, 22.332], [9.036, 10.258, 19.695], [7.325, 7.206, 23.858], [3.824, 3.394, 22.329], [5.63, 1.561, 16.95], [3.758, 2.415, 17.902], [0.326, 1.954, 23.854], [9.072, 6.059, 23.432], [5.576, 2.28, 22.043], [0.054, 3.297, 15.404], [7.462, 7.543, 18.567], [5.575, 6.058, 23.433], [9.074, 2.282, 22.041], [0.323, 4.763, 23.8], [5.697, 9.022, 18.178], [3.802, 7.573, 18.447], [3.839, 3.595, 20.176], [2.074, 7.528, 22.04], [2.237, 8.938, 18.006], [7.323, 8.647, 22.329], [9.07, 7.992, 15.123], [0.045, 0.965, 19.379], [0.197, 2.204, 17.512], [0.411, 8.247, 16.227], [2.128, 3.608, 18.107], [4.174, 10.382, 15.137], [1.989, 9.988, 16.05], [9.671, 5.875, 14.781], [5.182, 1.854, 14.908], [9.676, 0.412, 13.724], [2.096, 10.448, 19.614], [7.577, 10.306, 12.368], [6.074, 3.641, 12.164], [8.011, 2.1, 14.543], [4.944, 4.173, 14.478], [0.36, 5.86, 13.037], [5.763, 9.172, 16.034], [5.795, 5.593, 16.208], [9.365, 6.449, 18.529], [7.124, 5.33, 13.94]]}, "structure_after_r2SCAN": {"cell_angstrom": [10.5, 10.5, 29.0], "elements": "O Si O O O O O O O O O O O Si Si Si O O Si Si O O O O Si Si O Si Si O Si O Si O O O O Si O Si Si O O O Si O O O O O Si O O O O O O O Si O Si O Si O O Si Si Si Si O O O Hf O O Hf Hf O O O O O O O O O O O O Hf O O O Hf O Hf O O O O O O Hf O Hf O O Hf Hf Hf O O Hf O O O Hf Hf O O O O Hf O Hf Hf O Hf O Hf O Hf O O Hf Hf O O O Hf O O O Hf Y O Y O O O Y O Y O Y O O O O Y Y Y O O", "tags": "01100111000100001100110111110001100100111000001010010110000111100011001111121122222111212221111211212221112211212222112211212122112221122211121211111111111111111111", "positions_angstrom": [[9.02, 7.674, 6.024], [4.864, 7.233, 11.377], [5.493, 8.759, 11.639], [6.569, 7.898, 8.634], [5.704, 0.952, 7.675], [10.011, 9.972, 11.125], [5.074, 6.287, 12.689], [2.583, 1.391, 10.05], [7.184, 9.766, 6.086], [5.627, 4.313, 5.458], [6.888, 3.154, 7.342], [9.245, 1.91, 11.342], [9.786, 10.264, 5.983], [10.114, 6.482, 6.362], [3.222, 9.884, 6.304], [6.782, 3.162, 5.714], [9.892, 7.879, 12.754], [2.249, 4.858, 13.569], [4.653, 4.762, 6.723], [9.652, 3.538, 5.998], [5.617, 6.273, 10.307], [0.703, 7.45, 10.602], [3.261, 10.345, 7.856], [5.866, 2.694, 9.699], [5.934, 4.93, 13.168], [2.103, 7.829, 9.77], [3.327, 7.412, 10.805], [9.924, 8.357, 11.224], [9.175, 4.836, 8.62], [6.327, 1.685, 5.224], [5.993, 0.391, 6.152], [6.918, 10.105, 9.892], [9.178, 0.473, 12.142], [0.166, 2.249, 5.857], [3.303, 5.57, 6.299], [0.352, 0.718, 15.696], [5.41, 5.811, 7.689], [2.508, 6.942, 6.716], [1.964, 9.425, 9.676], [5.326, 2.649, 11.202], [7.716, 8.828, 9.286], [2.224, 7.022, 8.308], [3.272, 8.268, 6.223], [9.987, 6.098, 7.954], [8.67, 9.215, 6.514], [1.891, 0.118, 5.682], [8.552, 7.984, 10.405], [4.352, 3.371, 7.56], [5.437, 1.063, 11.683], [10.084, 5.055, 5.552], [0.534, 0.724, 6.386], [9.597, 4.314, 10.065], [1.067, 7.062, 6.004], [2.239, 1.861, 12.878], [7.689, 4.194, 16.255], [8.748, 9.251, 8.136], [8.274, 3.358, 5.142], [9.363, 3.619, 7.581], [5.638, 2.512, 8.148], [3.809, 3.181, 11.289], [6.316, 10.18, 11.396], [9.803, 4.155, 12.648], [10.007, 3.334, 11.28], [4.597, 10.316, 5.584], [0.81, 0.624, 8.015], [6.348, 6.304, 8.889], [2.404, 2.366, 11.361], [9.166, 0.88, 15.156], [2.168, 0.381, 8.905], [7.698, 5.417, 8.884], [8.128, 10.035, 15.229], [1.116, 3.261, 11.002], [8.918, 4.156, 14.698], [9.282, 9.05, 17.911], [7.635, 8.937, 19.992], [2.383, 0.869, 23.202], [0.678, 7.922, 17.988], [0.651, 4.157, 20.014], [4.132, 7.268, 23.634], [4.132, 10.075, 23.574], [7.631, 10.077, 23.582], [7.634, 2.018, 23.633], [4.132, 4.826, 23.58], [4.23, 8.974, 19.926], [7.513, 3.651, 19.846], [2.125, 6.552, 18.33], [9.372, 4.872, 21.626], [3.561, 2.627, 15.616], [9.381, 7.594, 21.818], [9.381, 0.872, 23.204], [5.881, 10.12, 21.621], [7.541, 7.426, 16.211], [4.136, 6.191, 19.718], [5.925, 10.33, 19.544], [0.585, 8.914, 19.862], [2.382, 6.12, 23.207], [9.372, 3.582, 18.102], [5.625, 3.955, 17.805], [9.371, 10.121, 21.62], [4.448, 1.096, 19.196], [7.63, 4.828, 23.588], [5.881, 4.872, 21.625], [5.883, 0.871, 23.206], [8.842, 1.508, 16.749], [5.847, 5.056, 19.543], [5.963, 6.535, 18.118], [4.132, 2.016, 23.632], [0.633, 3.457, 22.106], [7.548, 2.668, 17.779], [2.494, 4.892, 19.478], [2.38, 4.868, 21.624], [2.503, 1.103, 17.442], [4.134, 8.706, 22.103], [2.383, 2.341, 21.815], [5.882, 7.593, 21.821], [2.38, 10.117, 21.619], [2.069, 3.189, 14.43], [9.288, 4.902, 19.518], [0.63, 10.076, 23.572], [0.633, 7.268, 23.632], [7.61, 0.962, 19.165], [4.566, 7.536, 16.239], [0.633, 8.705, 22.102], [7.655, 6.171, 19.797], [7.632, 3.462, 22.109], [9.338, 10.312, 19.475], [7.634, 7.27, 23.635], [4.133, 3.457, 22.106], [5.917, 1.63, 16.814], [4.05, 2.489, 17.745], [0.634, 2.017, 23.631], [9.381, 6.122, 23.21], [5.885, 2.344, 21.82], [0.318, 3.425, 15.309], [7.773, 7.609, 18.363], [5.883, 6.121, 23.21], [9.382, 2.345, 21.818], [0.631, 4.826, 23.577], [5.99, 9.103, 17.972], [4.088, 7.648, 18.265], [4.127, 3.658, 19.943], [2.382, 7.591, 21.817], [2.542, 9.023, 17.801], [7.632, 8.71, 22.106], [9.332, 8.104, 15.027], [0.343, 1.024, 19.197], [0.493, 2.291, 17.366], [0.742, 8.356, 16.011], [2.427, 3.707, 17.876], [4.473, 10.464, 14.952], [2.292, 10.11, 15.854], [9.92, 5.964, 14.672], [5.499, 1.928, 14.778], [9.844, 0.403, 13.571], [2.394, 10.516, 19.42], [7.632, 10.386, 12.308], [6.179, 3.692, 12.086], [8.287, 2.182, 14.416], [5.18, 4.238, 14.412], [0.569, 5.942, 12.93], [6.031, 9.222, 15.838], [6.032, 5.669, 16.072], [9.686, 6.526, 18.317], [7.352, 5.385, 13.78]]}, "run_times": ["melt and quench of 2 cells with the learned potential PET-MAD, 64 runs (164 atoms): 2,638 to 8,267 s each on 4 vCPUs (AMD EPYC, Intel Xeon).", "r²SCAN relaxation, 128 runs (164 atoms): 107 to 719 s each on 16 vCPUs (AMD EPYC, Intel Xeon).", "HSE06 single point, 4 runs (164 atoms): 399 to 619 s each on 16 vCPUs (AMD EPYC, Intel Xeon)."]}